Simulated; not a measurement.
{"title": "Diffusion of Ta through Mo₃Si, by Mo vacancies", "series": ["Guests in Mo₃Si, on the Mo site", "Ta in silicides, on a metal's site"], "method": "Plane-wave PAW DFT in our DFT code, in a neutral periodic cell of the ideal crystal, of fixed size, at 0 K, with no zero-point energy or spin–orbit coupling. The learned potential PET-MAD-S 1.6 proposed starting structures, and gives none of the values. r²SCAN relaxed them with quicker settings: a 2×2×2 k-mesh, a smearing of 0.2 eV, coarser grids, larger cores for a host's late metals, and plane waves that fade out around 390 eV. r²SCAN's energies are single points at those structures, on a 5×5×5 mesh (interpolated from a coarser one) with that cutoff at 450 eV and a search for lower electronic and magnetic states, and are extrapolated from a smearing of 0.1 eV to none. PBEsol, RPBE and optB86b-vdW gave single points on the coarse mesh, with spin only where r²SCAN has moments and with those structures stretched to each one's own lattice, and take r²SCAN's correction for the mesh. Tantalum has 13 valence electrons.", "search": "The potential found 6 forms and tried 59 paths between them. r²SCAN then made 7 relaxations, screened the saddles that could matter by single points, and made 9 climbing-image elastic bands, from bent starts. No saddle's vibrations were calculated. The search allows one vacancy, within 4.6 Å of the guest, and at most one host atom on a wrong site, so it leaves out clusters of vacancies. This is diffusion through the perfect lattice, while in a real film grain boundaries are often much faster.", "definitions": "The migration barrier is the highest saddle of the lowest path found on which the guest can travel without end, over the defect's lowest form. The pair has to travel as a whole, so the vacancy must also get round the guest, or leave it and come back. A binding energy is positive where the two attract. The activation energies are the highest saddle over the lone guest on its site, with and without the cost of making the vacancy, and hold at low temperature while few guests are paired. But where a vacancy costs less than the binding energy, most guests on these sites are paired in equilibrium, so the one with equilibrium vacancies counts from the pair, and equals the migration barrier. Clusters aren't allowed for. A guest that prefers another sort of site has to pay that difference too. A removed host atom goes to a reservoir at either of two limits. Each is where the host meets that pure element (body-centred cubic Mo; diamond-cubic Si) or, if that comes first, where the other element's vacancies cost nothing. Each method has its own limits, which are named as in r²SCAN. These are outer bounds, which ignore antisites, the host's other compounds and any that the guest would form. A relaxation volume is by how much the defect would swell a free crystal, and directions are on the conventional cell's three axes.", "known_errors": "Against measurements, the main method's activation energies with equilibrium vacancies, taken at a pure element's chemical potential or midway between the two and not at these records' narrower limits, were 51% off on average (2.25 eV, and at worst 101% too high, for Mo in MoSi₂) for 10 cases in TiC, ZrC, NbC, NiAl, MoSi₂, TiSi₂, CoSi₂ and TiN, and 9 were too high. That misses our mark for the values. The other functionals erred alike. The cell's size and the search's limits explain a part. The rest, which wasn't tested, is probably that real samples are off stoichiometry, and diffuse by clusters of defects or along boundaries. So diffusion in a real film may be many decades faster. The barrier wasn't checked apart from the other terms. In tests, a final mesh 1.6 times as dense moved 9 barriers by 0.01 eV on average (0.4% of their size, and 0.03 eV at most), and 21 vacancies' formation energies by 0.03 eV on average (1.4% of their size, and 0.13 eV at most). Cells of twice the size moved 14 barriers by 0.09 eV on average (3.0% of their size, and 0.39 eV at most), and 12 vacancies' formation energies by 0.07 eV on average (2.3% of their size, and 0.29 eV at most). VASP in our DFT code's place moved 7 barriers by 0.01 eV on average (0.3% of their size, and 0.02 eV at most), and 4 vacancies' formation energies by 0.01 eV on average (0.3% of their size, and 0.02 eV at most). The search can miss a lower path or form. Of 53 routes that a test searched again, twice as hard and with other potentials, 4 ended with a saddle or a resting form over 0.1 eV lower, and 2 with one that much higher, by up to 23% of the barrier. Binding energies are less sure in proportion. The denser mesh moved 7 of them by 0.03 eV on average (9% of their size, and 0.06 eV at most), and the larger cells moved 10 by 0.04 eV (10%, and 0.14 eV at most).", "doubts": ["Some of these results are doubtful; see the notes after them."], "host": {"name": "Mo₃Si", "structure": "Cr₃Si type (A15)", "space_group": "Pm-3n (223)", "r²SCAN lattice constants, Å": [4.884, 4.884, 4.884], "r²SCAN bulk modulus, GPa": 264, "supercell": "128 sites, at least 13.81 Å from their images", "formation energy, eV per atom": {"r²SCAN": -0.33, "PBEsol": -0.37, "RPBE": -0.31, "optB86b-vdW": -0.31}, "r²SCAN mean Bader charges, e": {"Mo": 0.21, "Si": -0.62}, "r²SCAN chemical potentials, in eV from the pure elements'": {"Mo-rich": {"Mo": 0.0, "Si": -1.32}, "Si-rich": {"Mo": -0.44, "Si": 0.0}}}, "values": {"migration barrier, eV": {"r²SCAN": 3.45, "PBEsol": 3.39, "RPBE": 3.17, "optB86b-vdW": 3.22}, "vacancy's formation energy, eV": {"against pure Mo": {"r²SCAN": 2.22, "PBEsol": 2.33, "RPBE": 2.03, "optB86b-vdW": 2.16}, "Mo-rich": {"r²SCAN": 2.22, "PBEsol": 2.33, "RPBE": 2.03, "optB86b-vdW": 2.16}, "Si-rich": {"r²SCAN": 1.78, "PBEsol": 1.83, "RPBE": 1.62, "optB86b-vdW": 1.75}}, "activation energy with equilibrium vacancies, eV": {"Mo-rich": {"r²SCAN": 5.53, "PBEsol": 5.57, "RPBE": 5.04, "optB86b-vdW": 5.24}, "Si-rich": {"r²SCAN": 5.09, "PBEsol": 5.07, "RPBE": 4.63, "optB86b-vdW": 4.84}}, "binding energy of the lowest pair, eV": {"r²SCAN": 0.14, "PBEsol": 0.15, "RPBE": 0.15, "optB86b-vdW": 0.14}, "activation energy at a fixed concentration of vacancies, eV": {"r²SCAN": 3.31, "PBEsol": 3.24, "RPBE": 3.01, "optB86b-vdW": 3.08}, "r²SCAN binding energy of a pair 4.57 Å apart, partly with the quicker settings, eV": -0.04, "the path's highest hop that moves the guest": {"in which": "the guest moves 1.98 Å", "its top over the lowest pair, eV": {"r²SCAN": 1.0, "PBEsol": 0.89, "RPBE": 0.85, "optB86b-vdW": 0.87}}, "directions": "That barrier is for travel along [1 0 0] or any equivalent. A vacancy that goes further than 4.6 Å from the guest wasn't tried, and might open more directions at that barrier.", "migration barrier in all three dimensions (an upper bound), eV": {"r²SCAN": 3.76, "PBEsol": 3.64, "RPBE": 3.43, "optB86b-vdW": 3.48}, "agreement": "r²SCAN, PBEsol, RPBE and optB86b-vdW put the migration barrier from 3.17 to 3.45 eV, a spread of 8% of r²SCAN's value."}, "rates": {"about": "Each is log₁₀ of a rate in s⁻¹, as ν exp(−E/kT) with that functional's energy. ν is 4.3 THz, the frequency in a sine-shaped well of the limiting hop's r²SCAN height, length and mass. That leaves out the entropy and the number of equivalent hops, which can add two or more decades, and an error of 0.1 eV is 0.75 decades at 400 °C.", "one pair's passages over the highest saddle": {"100 °C": {"r²SCAN": -33.9, "PBEsol": -33.2, "RPBE": -30.1, "optB86b-vdW": -30.9}, "400 °C": {"r²SCAN": -13.2, "PBEsol": -12.8, "RPBE": -11.1, "optB86b-vdW": -11.5}, "800 °C": {"r²SCAN": -3.6, "PBEsol": -3.3, "RPBE": -2.2, "optB86b-vdW": -2.5}}}, "the lowest form, in r²SCAN": {"form": "The guest is on a site of Mo, 0.23 Å from its centre. Empty site: Mo (2.2 Å from the guest).", "guest's nearest atoms' distances, Å": {"Mo": [2.59, 2.92, 2.92, 2.92, 2.92, 3.08, 3.08, 3.08, 3.08], "Si": [2.66, 2.66, 2.81, 2.81]}, "guest's Bader charge, e": 0.97, "guest's Bader volume, Å³": 15.2, "guest's moment, μB": 0.0, "relaxation volume, Å³": -3.9, "atoms around the guest (x y z from it, Å)": "Mo 2.59 0.00 0.00; Si -1.04 0.00 -2.45; Si -1.04 0.00 2.45; Si 1.43 2.42 0.00; Si 1.43 -2.42 0.00; Mo -0.99 2.46 -1.22; Mo -0.99 2.46 1.22; Mo -0.99 -2.46 -1.22; Mo -0.99 -2.46 1.22; Mo 1.42 1.22 -2.44; Mo 1.42 -1.22 -2.44; Mo 1.42 1.22 2.44; Mo 1.42 -1.22 2.44"}, "the highest saddle, in r²SCAN": {"on a hop in which": "an atom of Mo moves 3.01 Å", "that atom's nearest atoms' distances, Å": {"Si": [2.43, 2.44], "Mo": [2.46, 2.47, 2.53, 2.98, 3.02]}, "guest's nearest atoms' distances, Å": {"Mo": [2.47, 2.5, 2.97, 2.97, 2.98, 3.0, 3.01, 3.02, 3.03, 3.03], "Si": [2.65, 2.73, 2.74, 2.74]}, "guest's Bader charge, e": 0.79, "guest's Bader volume, Å³": 13.7, "guest's moment, μB": 0.0, "relaxation volume, Å³": 0.2, "atoms around the guest (x y z from it, Å)": "Mo 2.47 -0.01 -0.02; Mo -2.50 0.02 -0.05; Si -1.11 -0.20 -2.39; Si -1.25 0.01 2.42; Si 1.23 2.45 -0.02; Si 1.21 -2.46 -0.01; Mo 1.20 1.22 2.42; Mo -1.23 2.44 1.14; Mo 1.21 -1.23 2.43; Mo -1.24 -2.45 1.21; Mo 1.24 1.23 -2.45; Mo 1.25 -1.24 -2.46; Mo -1.23 -2.48 -1.23; Mo -1.15 2.46 -1.35"}, "path": {"about": "Energies here are r²SCAN's with the quicker settings, over form A, which is the lowest with the final ones. These hops can be repeated without end, and each round advances the guest by 2.44 Å along [1 0 0] on average.", "forms": {"A": {"energy, eV": 0.0, "form": "The guest is on a site of Mo, 0.23 Å from its centre. Empty site: Mo (2.2 Å from the guest)."}, "B": {"energy, eV": 0.19, "form": "The guest is on a site of Mo, 0.01 Å from its centre. Empty site: Mo (4.6 Å from the guest)."}, "C": {"energy, eV": 0.18, "form": "The guest is on a site of Mo, 0.03 Å from its centre. Empty site: Mo (4.5 Å from the guest)."}}, "hops": [{"from": "A", "to": "B", "in which": "an atom of Mo moves 2.99 Å", "top, eV": 3.22}, {"from": "B", "to": "C", "in which": "an atom of Mo moves 3.01 Å", "top, eV": 3.43}, {"from": "C", "to": "C", "in which": "an atom of Mo moves 3.0 Å", "top, eV": 3.37}, {"from": "C", "to": "B", "in which": "an atom of Mo moves 3.01 Å", "top, eV": 3.43}, {"from": "B", "to": "A", "in which": "an atom of Mo moves 2.99 Å", "top, eV": 3.22}, {"from": "A", "to": "A", "in which": "the guest moves 1.98 Å", "top, eV": 1.04}]}, "notes_on_the_results": {"doubts": ["A host atom's hop limits the path, and atoms can take wrong sites well under its top. Cycles with two host atoms on wrong sites weren't tried, so the barrier is an upper bound."]}, "run_times": ["r²SCAN relaxation of the perfect supercell, in our DFT code (128 atoms): 153 s on 16 vCPUs (Intel Xeon).", "r²SCAN single points at the full cutoff, on the fine mesh with a search for lower electronic states, and on the coarse mesh, in our DFT code, 11 runs (127 to 128 atoms): 41 to 44 s each on one H100.", "single points in PBEsol, RPBE, optB86b-vdW, in our DFT code, 4 runs (127 to 128 atoms): 12 to 62 s each on one H100.", "relaxations of a reference crystal or molecule in each functional, in our DFT code, 8 runs (1 to 8 atoms): 5 to 21 s each on 8 vCPUs (AMD EPYC).", "a search for forms and paths with the learned potential PET-MAD-S 1.6, which only proposes structures (127 atoms): 765 s on 8 vCPUs (AMD EPYC).", "a stretch of the search for the lowest path, which is many r²SCAN relaxations and elastic bands, in our DFT code (127 atoms): 176 s on one H100.", "a search for single sites' forms with the learned potential PET-MAD-S 1.6, which only proposes structures, 2 runs (127 to 128 atoms): 137 to 691 s each on 4 vCPUs (AMD EPYC).", "r²SCAN relaxations of one site, in our DFT code, 2 runs (127 to 128 atoms): 131 to 222 s each on 8 vCPUs (AMD EPYC)."]}